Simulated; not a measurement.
{"formula": "Fe2Al3Si", "space_group": "Fd-3m", "property": "a calculation that gave no result", "of": {"calculation": "a search for hops in a learned potential", "settings": {"ion": "Al", "by": "vacancy"}}, "method": {"name": "a search for hops in a learned potential, for the crystal as relaxed in r²SCAN", "program": "UPET 0.3.1, and the DFT code"}, "notes": ["The remaining notes are on the crystal's structure and ground state.", "r²SCAN puts the magnetic metals Cr, Fe and Co too low in energy beside many of their compounds, so one that has been made can seem unstable, most of all where that element is among its competing phases.", "r²SCAN can give a metal moments that are too large, or that the real one lacks, and can choose the wrong order."], "structure": {"origin_choice": 2, "cell": {"a": 10.727}, "sites": [["Fe", "32e", 0.2148, 0.2148, 0.2148], ["Al", "48f", 0.4232, 0.125, 0.125], ["Si", "16c", 0, 0, 0]], "relaxed_in": "r²SCAN", "starting_structure": "a calculated one from the Materials Project"}, "ground_state": {"method": "r²SCAN", "program": "dft", "energy_above_hull_meV_per_atom": 8, "magnetic_order": "antiferromagnetic"}, "notes_on_the_results": {"notes": ["No barrier is given for Al by vacancies, since the lowest path that was found between Al's own sites needs a hop of 2.78 Å, while Fe's lie 2.47 Å from them, so that a cycle of jumps through those, which isn't tried, may be lower. So DFT had no sound path to calculate. The search ran in the learned potential PET-OMat, in a supercell of 96 atoms that repeats every 10.7 Å, with the crystal's lattice held. The vacancy and its saddles were then relaxed again in a cell of 192 atoms (15.2 Å), whose energies are given. Energies are counted from the vacancy's lowest form. The hops are one of 2.78 Å, with its saddle at 1.15 eV; one of 3.06 Å along ⟨110⟩, at 1.17 eV. As the potential relaxes them, without DFT, the hops that it followed to a saddle cross the crystal in all three directions at 1.15 eV, which fails a check and may be far off. That figure doesn't count as a value. Every barrier, place, length and energy here, but the perfect crystal's, comes from structures that the learned potential relaxed and DFT didn't. Within one search, any second potential only recalculates the energies, with no atom moved, and its figures aren't given here."]}, "run_times": {"this_calculation": ["The learned potential PET-OMat, relaxations and nudged elastic bands for a vacancy's hops, then single points of the smaller cell in MACE-MPA-0 (95 atoms, at least 2 paths, minima and saddles relaxed again with 191 atoms): 64 s on 16 vCPUs (AMD EPYC)."]}}